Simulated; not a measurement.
{"formula": "Na3Ni(AsO4)(CO3)", "space_group": "P2_1/m", "property": "Bader charges", "method": {"name": "r²SCAN+U (U = 2.4 eV on Ni), with Bader's analysis of the density", "program": "our DFT code", "known_error": "In our tests on over 100 crystals, our DFT code's and VASP's mean charges of an element differed by 0.01 e in the median, and by about 0.3 e at most, in perchlorates, where our DFT code's match a calculation with all the electrons."}, "notes": ["Sites are numbered by element in the order of the structure's list, and are given only where an element's atoms differ by 0.05 e or more.", "A Bader charge is not an oxidation state: in a salt it's usually smaller, and in an alloy it also counts how the atoms share the space.", "Our own script averages the atoms' charges, and gives any maximum of the density on a bond between two like atoms of a non-metal or metalloid to those atoms.", "The remaining notes are on the crystal's structure and ground state.", "In our tests on oxides of divalent Mn or Ni, the gap in r²SCAN with a U was mostly too narrow, by up to 1.8 eV.", "r²SCAN+U can choose the wrong magnetic order, or give one to a crystal that really has none."], "values": {"mean_charges_e": {"Na": 0.89, "Ni": 1.38, "C": 2.34, "As": 2.8, "O": -1.31}, "charges_of_unlike_sites_e": {"O1": -1.28, "O2": -1.33, "O3": -1.29, "O4": -1.38, "O5": -1.31, "O6": -1.3}, "mean_basin_volumes_Å3": {"Na": 8.5, "Ni": 9.5, "C": 3.5, "As": 7.7, "O": 15.6}}, "structure": {"cell": {"a": 5.14, "b": 6.73, "c": 8.983, "beta": 90.77}, "sites": [["Na", "2e", 0.2302, 0.25, 0.0802], ["Na", "4f", 0.2496, 0.5036, 0.7402], ["Ni", "2e", 0.7832, 0.25, 0.6581], ["C", "2e", 0.7207, 0.25, 0.9402], ["As", "2e", 0.2972, 0.25, 0.417], ["O", "2e", 0.1524, 0.25, 0.5831], ["O", "2e", 0.5146, 0.25, 0.857], ["O", "2e", 0.6241, 0.25, 0.4483], ["O", "2e", 0.7058, 0.25, 0.0825], ["O", "2e", 0.9445, 0.25, 0.8765], ["O", "4f", 0.2195, 0.0534, 0.3072]], "relaxed_in": "r²SCAN+U (U = 2.4 eV on Ni)", "starting_structure": "a calculated one from the Materials Project"}, "ground_state": {"method": "r²SCAN+U", "program": "our DFT code", "energy_above_hull_meV_per_atom": 0, "magnetic_order": "antiferromagnetic"}, "run_times": {"this_property": ["Our DFT code, r²SCAN+U single point with Bader charges (52 atoms, 60 k-points, spin-polarised): 1.9 min on 16 vCPUs (Intel Xeon)."]}}